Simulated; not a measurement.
{"formula": "Y5C", "space_group": "R-3m", "property": "a calculation that gave no result", "of": {"calculation": "small strains"}, "method": {"name": "small strains, for the crystal as relaxed in r²SCAN", "program": "The DFT code for the ground state"}, "notes": ["The remaining notes are on the crystal's structure and ground state.", "r²SCAN can give a metal moments that are too large, or that the real one lacks, and can choose the wrong order."], "structure": {"cell": {"a": 3.608, "c": 45.516}, "sites": [["Y", "3a", 0, 0, 0], ["Y", "6c", 0, 0, 0.1962], ["Y", "6c", 0, 0, 0.3975], ["C", "3b", 0, 0, 0.5]], "relaxed_in": "r²SCAN", "starting_structure": "a calculated one, made by putting other elements into a structure from the Materials Project or the Crystallography Open Database and relaxing it with the learned potential PET-OMat"}, "ground_state": {"method": "r²SCAN", "program": "dft", "energy_above_hull_meV_per_atom": 31, "magnetic_order": "antiferromagnetic"}, "notes_on_the_results": {"notes": ["A strained cell's electrons did not reach self-consistency."]}, "run_times": {"this_calculation": ["r²SCAN relaxation in a fixed cell for the elastic constants, with its SCF unconverged, 9 runs (6 atoms, 19×19×19 k-mesh, spin-polarised): 20 to 57 min each on 16 vCPUs (AMD EPYC), summing to 5.4 h.", "r²SCAN relaxation in a fixed cell for the elastic constants (6 atoms, 19×19×19 k-mesh, spin-polarised, 4 steps): 46 min on 16 vCPUs (AMD EPYC).", "Together these used 99 vCPU-hours."]}}